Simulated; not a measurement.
{"material": "amorphous Zr₅₃N₃₂P₁₅", "family": "amorphous metals", "design": {"base": "Zr", "second": "N", "second_percent": 32, "third": "P", "third_percent": 15, "fourth": null, "fourth_percent": 0}, "nominal_atomic_percent": {"N": 32.0, "P": 15.0, "Zr": 53.0}, "method": "One cell of this glass, which learned potentials quenched from the melt and DFT then relaxed. One cell's values scatter about the glass's. Where there is nitrogen, springs keep its atoms from pairing while a cell is hot, so a real melt might lose that nitrogen as gas. So fast a quench leaves more disorder than a real glass has, and the composition may really crystallise or unmix. VASP then calculated the cells in r²SCAN at one k-point, without spin. A cell counts as relaxed if no force is over 0.15 eV/Å. For the moduli, our DFT code relaxed the atoms of this cell further, to a tolerance of 0.01 eV/Å, in r²SCAN at one k-point, at VASP's volume and with spin treated as in VASP. No atom moved by more than 0.12 Å. Our DFT code then relaxed the atoms again under each of six strains, at ±1%. A cell gives no moduli if an atom then moves by over 0.15 Å. One k-point is coarse for a metal, so a finer mesh could move the moduli either way. The moduli are Voigt's averages, an upper bound. Neighbours are counted within the mean of their solid-angle shells (but within 0.4 Å of the sum of their covalent radii for a pair with N, or of B or P with B, Si, P or Ge), and their means are over the atoms. The mean bond length averages each kind of bond's median. The formation energy is from the elements' crystals and molecules, whose runs had their own cutoff and k-meshes, with no correction.", "check_against_measurements": {"summary": "Against measurements on amorphous metals, this method's mean error, and its root-mean-square error in a change, were: density 3% high and 9% (31 cases); Young's modulus 9% low and 17% (58 cases, and 2 with no value). Over amorphous materials of all sorts, they were 1% high and 2% for 50 bond lengths, and 1% high and 13% for 53 coordination numbers. No formation energy or thermal conductivity was compared. Magnetisations were compared almost only for alloys rich in Fe, Co and Ni. The spins start parallel, so a dilute alloy can keep a moment here and really be no ferromagnet, as Co₄₅Y₅₅ did, with 0.12 T. Moduli for which DFT relaxed the atoms under strain, as here, weren't compared with measurements. In those that were, a learned potential proposed how the atoms shift, which relaxes them less fully, and so gives stiffer values. So this record's method is probably further below measured moduli, on average, than that comparison shows.", "properties": {"density": {"bar": "missed, with an error in a change of 9%, against a bar of 5.5% and 80% for predicting no change", "least_change_taken_as_resolved": "10%"}, "Young's modulus": {"bar": "unchecked", "least_change_taken_as_resolved": "22%"}}}, "atoms_in_the_cell": {"N": 31, "P": 15, "Zr": 52}, "density_g_per_cm3": 6.106, "youngs_modulus_gpa": 157.27, "mean_coordination": 9.245, "mean_bond_length_angstrom": 2.745, "formation_energy_ev_per_atom": -1.4, "bulk_modulus_gpa": 144.746, "shear_modulus_gpa": 59.621, "failures": [], "structure_from_the_learned_potential": {"cubic_cell_side_angstrom": 11.563, "positions_angstrom": {"N": [[0.38, 0.711, 6.059], [5.045, 11.206, 2.496], [3.152, 3.428, 2.301], [1.666, 3.01, 10.841], [9.17, 5.622, 2.4], [1.122, 1.015, 1.746], [11.124, 9.757, 7.856], [0.893, 3.323, 4.679], [5.085, 5.837, 2.989], [1.274, 7.826, 9.601], [7.165, 2.206, 2.96], [8.462, 5.603, 5.321], [3.075, 5.78, 0.366], [3.038, 5.479, 4.934], [0.699, 5.146, 2.906], [7.317, 3.975, 7.323], [9.806, 3.209, 5.835], [2.888, 0.972, 4.292], [6.412, 7.4, 5.354], [2.866, 2.577, 6.83], [8.293, 11.083, 1.721], [5.321, 3.052, 4.934], [6.891, 1.506, 8.48], [4.069, 8.272, 10.951], [6.714, 8.319, 0.544], [1.754, 10.031, 0.135], [10.798, 11.2, 3.352], [11.0, 0.493, 10.42], [4.915, 7.304, 8.159], [10.401, 2.46, 2.628], [9.455, 0.192, 7.469]], "P": [[2.972, 8.702, 6.237], [11.263, 8.105, 4.585], [4.968, 11.406, 6.377], [7.106, 9.923, 8.981], [8.232, 6.359, 9.328], [6.425, 4.778, 0.432], [11.057, 4.953, 0.028], [4.293, 1.127, 11.25], [4.485, 4.336, 9.028], [8.56, 2.271, 11.277], [7.897, 10.235, 4.641], [0.652, 5.374, 7.755], [2.457, 11.185, 8.881], [2.879, 8.301, 2.589], [10.364, 8.463, 0.46]], "Zr": [[9.512, 5.23, 7.153], [0.584, 8.049, 7.322], [8.506, 3.603, 1.819], [9.603, 9.53, 2.783], [6.5, 5.983, 7.152], [6.527, 9.579, 2.483], [5.381, 2.596, 7.108], [8.709, 0.439, 9.612], [0.562, 1.244, 3.922], [11.449, 0.35, 8.215], [3.251, 8.598, 8.958], [7.158, 3.719, 9.595], [8.807, 0.871, 3.54], [5.257, 0.088, 9.097], [2.517, 0.51, 6.397], [3.343, 1.254, 2.187], [8.851, 2.31, 7.447], [8.636, 7.831, 5.448], [4.483, 7.199, 4.47], [7.491, 11.465, 6.802], [5.705, 1.021, 4.188], [2.071, 7.789, 0.12], [10.346, 0.781, 1.039], [5.041, 6.995, 1.087], [0.338, 2.977, 6.645], [6.599, 0.904, 1.143], [3.573, 10.342, 4.045], [7.289, 6.127, 3.556], [5.668, 8.898, 6.777], [3.398, 5.942, 7.132], [1.928, 5.117, 10.155], [8.325, 6.665, 0.547], [10.498, 10.612, 5.723], [2.789, 2.309, 8.956], [11.014, 6.682, 2.273], [6.052, 7.861, 9.925], [3.974, 3.774, 0.144], [10.858, 6.758, 9.929], [3.099, 3.173, 4.792], [9.202, 8.727, 8.205], [0.985, 5.718, 5.058], [0.971, 10.179, 2.147], [2.795, 5.517, 2.557], [1.533, 0.699, 11.227], [11.027, 2.831, 10.031], [8.121, 9.804, 11.497], [10.349, 4.173, 4.01], [7.52, 3.529, 5.111], [5.483, 3.756, 2.793], [3.966, 10.158, 0.621], [0.137, 9.76, 10.137], [0.785, 3.299, 1.529]]}}, "structure_relaxed_by_dft": {"cubic_cell_side_angstrom": 11.534, "positions_angstrom": {"N": [[0.358, 0.736, 6.044], [5.03, 11.177, 2.534], [3.132, 3.408, 2.295], [1.668, 3.035, 10.863], [9.144, 5.601, 2.387], [1.122, 1.034, 1.748], [11.146, 9.747, 7.809], [0.866, 3.385, 4.655], [5.089, 5.81, 2.967], [1.269, 7.824, 9.609], [7.158, 2.189, 2.937], [8.548, 5.578, 5.273], [3.078, 5.801, 0.353], [3.039, 5.493, 4.929], [0.704, 5.172, 2.858], [7.295, 3.967, 7.283], [9.748, 3.16, 5.78], [2.783, 0.95, 4.284], [6.422, 7.317, 5.288], [2.818, 2.555, 6.8], [8.333, 11.079, 1.735], [5.297, 3.011, 4.899], [6.845, 1.538, 8.467], [4.091, 8.272, 10.917], [6.745, 8.244, 0.532], [1.777, 10.022, 0.166], [10.825, 11.143, 3.419], [10.973, 0.478, 10.387], [4.943, 7.319, 8.122], [10.375, 2.446, 2.622], [9.416, 0.123, 7.464]], "P": [[2.966, 8.686, 6.227], [11.227, 8.051, 4.578], [4.954, 11.371, 6.352], [7.013, 9.892, 8.995], [8.2, 6.323, 9.289], [6.397, 4.708, 0.412], [10.895, 4.921, 11.527], [4.287, 1.122, 11.283], [4.486, 4.306, 8.959], [8.564, 2.272, 11.238], [7.909, 10.22, 4.624], [0.639, 5.351, 7.723], [2.438, 11.176, 8.894], [2.938, 8.292, 2.556], [10.32, 8.442, 0.46]], "Zr": [[9.454, 5.211, 7.153], [0.621, 8.01, 7.32], [8.501, 3.598, 1.831], [9.609, 9.54, 2.773], [6.521, 5.971, 7.111], [6.515, 9.523, 2.449], [5.354, 2.553, 7.093], [8.707, 0.417, 9.611], [0.516, 1.314, 3.923], [11.405, 0.362, 8.203], [3.257, 8.567, 8.938], [7.088, 3.626, 9.532], [8.834, 0.91, 3.554], [5.224, 0.145, 9.114], [2.486, 0.473, 6.402], [3.32, 1.23, 2.203], [8.817, 2.28, 7.402], [8.618, 7.818, 5.439], [4.467, 7.183, 4.465], [7.461, 11.392, 6.806], [5.771, 0.977, 4.174], [2.09, 7.786, 0.132], [10.303, 0.759, 0.987], [5.016, 6.924, 1.065], [0.348, 2.96, 6.644], [6.657, 0.863, 1.173], [3.535, 10.324, 4.043], [7.252, 6.108, 3.542], [5.644, 8.866, 6.698], [3.416, 6.014, 7.129], [1.842, 5.188, 10.185], [8.308, 6.611, 0.562], [10.523, 10.545, 5.692], [2.734, 2.331, 8.919], [10.982, 6.685, 2.255], [6.044, 7.772, 9.886], [3.886, 3.764, 0.123], [10.797, 6.827, 9.936], [3.067, 3.13, 4.763], [9.18, 8.818, 8.165], [0.986, 5.66, 5.044], [1.026, 10.225, 2.156], [2.803, 5.485, 2.577], [1.53, 0.746, 11.178], [11.018, 2.82, 9.999], [8.086, 9.791, 11.478], [10.255, 4.25, 4.034], [7.505, 3.516, 5.08], [5.47, 3.712, 2.775], [3.978, 10.112, 0.648], [0.149, 9.761, 10.132], [0.775, 3.312, 1.511]]}}, "run_times": ["tight r²SCAN relaxation in our DFT code, 6 runs (98 to 102 atoms): 19 to 44 s each on 16 vCPUs (AMD EPYC).", "r²SCAN relaxations in our DFT code at a strain of each sign, 30 runs (98 to 102 atoms): 40 to 137 s each on 16 vCPUs (AMD EPYC, Intel Xeon)."]}